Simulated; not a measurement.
{"formula": "Ag3Ni3PdO8", "space_group": "C2/m", "property": "relaxed structure and formation energy", "method": {"name": "r²SCAN+U (U = 2.4 eV on Ni)", "program": "dft", "known_error": "On oxides and halides with a U in our tests, it missed measured formation enthalpies by 0.03 eV per atom and volumes by 1% on average. Its competing phases and elements may have used any of our builds. Put on one zero, their energies agreed within 0.13 meV per atom in nine of ten, but about one magnetic run in fifty ended in another state."}, "notes": ["A learned potential took the relaxation's first steps, and DFT finished it. No distortion of lower symmetry was looked for, except any that an order of spins or orbitals brings, so the crystal may be unstable against one.", "The energies of the metals with a U, and of O₂, F₂ and Cl₂, each have a shift that is fitted to measured formation enthalpies.", "The states at the Fermi level are averaged over about 0.1 eV.", "A label such as Ag1 counts that element's sites, in the structure's order.", "The formation energy is relative to fcc Ag, Ni's fitted energy, fcc Pd (ferromagnetic in r²SCAN, unlike the real metal; the moments lower that metal by about 10 meV per Pd atom) and O₂'s fitted energy.", "Our list of phases has no other structure of this formula, so none was compared.", "r²SCAN+U can choose the wrong magnetic order, or give one to a crystal that really has none."], "caution": "Some of these results are doubtful; see the notes after them.", "structure": {"cell": {"a": 10.426, "b": 5.776, "c": 7.438, "beta": 124.23}, "sites": [["Ag", "2a", 0, 0, 0], ["Ag", "4e", 0.25, 0.25, 0], ["Ni", "2c", 0, 0, 0.5], ["Ni", "4f", 0.25, 0.25, 0.5], ["Pd", "2d", 0, 0.5, 0.5], ["O", "4i", 0.1106, 0, 0.3386], ["O", "4i", 0.3924, 0, 0.652], ["O", "8j", 0.1454, 0.2417, 0.6701]], "relaxed_in": "r²SCAN+U (U = 2.4 eV on Ni)", "before_relaxation": {"source": "a calculated one from the Alexandria database", "space_group": "C2/m", "cell": {"a": 10.503, "b": 5.965, "c": 7.318, "beta": 121.97}, "sites": [["Ag", "2a", 0, 0, 0], ["Ag", "4e", 0.25, 0.25, 0], ["Ni", "2c", 0, 0, 0.5], ["Ni", "4f", 0.25, 0.25, 0.5], ["Pd", "2d", 0, 0.5, 0.5], ["O", "4i", 0.1111, 0, 0.3403], ["O", "4i", 0.3874, 0, 0.653], ["O", "8j", 0.1433, 0.2485, 0.6699]]}}, "values": {"formation_energy_eV_per_atom": -0.706, "energy_above_hull_meV_per_atom": 36, "band_gap_eV": 0.0, "states_at_fermi_level_per_eV_per_atom": 0.15, "unenhanced_sommerfeld_coefficient_mJ_per_K2_per_mol_of_atoms": 0.36, "density_g_per_cm3": 6.58, "volume_Å3_per_atom": 12.34, "magnetic_order": "ferrimagnetic", "kind_of_order_is_decided_in_this_method": false, "net_moment_μB_per_formula_unit": 0.84, "dimensions_of_bonding": 3, "is_polar": false, "nearest_neighbours_Å": {"Ni–O": 1.92, "Pd–O": 1.99, "Ag–O": 2.05}, "neighbours": {"Ag1 and Ag2": "2 O at 2.05 to 2.10 Å (180° apart) and 4 Ag at 2.89 to 2.98 Å", "Ni1 and Ni2": "6 O at 1.92 to 2.08 Å [NiO₆ octahedron, angles 82 to 98°]", "Pd": "6 O at 1.99 Å [PdO₆ octahedron, angles 83 to 97°]", "O1": "3 Ni (2 at 1.92 and 1 at 2.08 Å) and 1 Ag at 2.10 Å", "O2": "2 Ni at 1.92 Å and 1 Pd at 1.99 Å", "O3": "2 Ni at 1.92 and 2.08 Å, 1 Pd at 1.99 Å and 1 Ag at 2.05 Å"}, "shortest_distances_of_other_pairs_Å": {"Ni–Ni": 2.89, "Ni–Pd": 2.89, "Ag–Ni": 3.44, "Ag–Pd": 3.44}, "lowest_mixture_of_other_formulas": [{"formula": "Ag2NiPdO4", "space_group": "P2/m", "share_of_atoms": 0.533, "formation_energy_eV_per_atom": -0.699, "structure_is_from": "our own calculations"}, {"formula": "AgNiO2", "space_group": "P6_3/mmc", "share_of_atoms": 0.267, "formation_energy_eV_per_atom": -0.76, "structure_is_from": "the Materials Project"}, {"formula": "Ni7O8", "space_group": "Fm-3m", "share_of_atoms": 0.143, "formation_energy_eV_per_atom": -1.166, "structure_is_from": "our own calculations"}, {"formula": "O2", "share_of_atoms": 0.057}], "energy_above_that_mixture_meV_per_atom": 36}, "notes_on_the_results": {"notes": ["The hull is built from a list of measured and predicted phases of these elements, in the same method. Most of those were relaxed by a learned potential and then loosely by DFT, which in a few left the potential's cell as it was. Where a further search of such a phase's structure and magnetic order ended lower and lowers the hull, that result counts.", "Through its 6 O, each Ni shares edges with 4 Ni and 2 Pd. Through its 6 O, Pd shares edges with 6 Ni. That count leaves out Ag.", "The magnetic order is undecided, since the lowest states are too close to rank with confidence.", "Occupations of the d shells' natural orbitals, out of 1 for each spin, with U = 2.4 eV on Ni: Ni1, majority 1.00 × 3, 0.97, 0.77 and minority 0.99 × 3, 0.27, 0.21; Ni2, majority 1.00 × 2, 0.99, 0.98, 0.66 and minority 1.00, 0.99 × 2, 0.33, 0.22.", "The electrons with a U may settle in several states, and this is the lowest that a search found in this cell.", "The crystal comes out as a metal with its U, which suits insulators: a U favours moments, and an order of charges or orbitals that would open a gap can be missed."]}, "run_times": {"relaxation_and_ground_state": ["The learned potential PET-OMat, first guess at the structure, which DFT may not use (15 atoms): 11 s on 4 vCPUs (AMD EPYC).", "r²SCAN+U single point, 7 runs (15 atoms): from 13 s (36 k-points, spin-polarised, light settings) to 24 s (60 k-points, spin-polarised) on 4 vCPUs (AMD EPYC), summing to 2.3 min.", "r²SCAN+U single point, 18 runs (spin-polarised): from 11 s (15 atoms, 180 k-points, light settings) to 1.7 min (30 atoms, 288 k-points) on 16 vCPUs (AMD EPYC), summing to 7.6 min.", "r²SCAN+U search for the lowest filling of the orbitals, 3 runs (15 atoms, 16 k-points, spin-polarised, light settings): 15 to 46 s each on 4 vCPUs (AMD EPYC), summing to 84 s.", "r²SCAN+U relaxation, 3 runs (spin-polarised): from 35 s (15 atoms, 200 k-points, 6 steps) to 1.8 min (30 atoms, 120 k-points, 8 steps) on 16 vCPUs (AMD EPYC), summing to 3.2 min.", "r²SCAN+U single point with band energies (15 atoms, 576 k-points, bands at 339 k-points, spin-polarised): 61 s on 16 vCPUs (AMD EPYC).", "Together these used 3.4 vCPU-hours."]}}